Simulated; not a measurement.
{"formula": "GdCuO3", "space_group": "R-3c", "property": "lattice thermal conductivity", "of": {"temperature_K": 300}, "method": {"name": "the phonons' Boltzmann equation with three-phonon, four-phonon and isotope scattering but none by spins, and wave-like tunnelling between branches, on forces from r²SCAN", "program": "The DFT code, phono3py 4.13 and FourPhonon 1.3, with our own scripts for the force constants", "known_error": "In our tests near 300 K, some in PBEsol, crystals that were too anharmonic for this method or had imaginary modes came out at 0.3 to 4 times the measured value."}, "notes": ["The crystal is taken as perfectly ordered, and any mixing of its elements on one kind of site, as in a solid solution, would usually lower the conductivity, and greatly if their masses differ widely.", "Wavevectors q are in the reciprocal axes of the conventional cell.", "The remaining notes are on the crystal's structure and ground state.", "r²SCAN can choose the wrong magnetic order, or give one to a crystal that really has none."], "caution": "Some of these results are doubtful; see the notes after them.", "values": {"conductivity_W_per_m_K": null}, "structure": {"cell": {"a": 5.44, "c": 12.682}, "sites": [["Gd", "6a", 0, 0, 0.25], ["Cu", "6b", 0, 0, 0], ["O", "18e", 0.4195, 0, 0.25]], "relaxed_in": "r²SCAN", "starting_structure": "a calculated one from the Alexandria database"}, "ground_state": {"method": "r²SCAN", "program": "dft", "energy_above_hull_meV_per_atom": 44, "magnetic_order": "antiferromagnetic"}, "notes_on_the_results": {"notes": ["The conductivity isn't settled, since at 300 K the calculated widths of its phonons are on average 13.2% of their frequencies, and we trust this perturbation theory only up to 8%. Without four-phonon scattering, whose calculated rates are unsure once they are so high, the mean width would be 6.6%. The fitted force constants give no imaginary phonon.", "The solution itself came to 1.48 W/(m K), as a mean over directions. That and the figures below may be far off, and count as no values. In our tests, crystals that were too anharmonic mostly came out at 0.4 to 0.9 times their measured conductivities, but CuI at 4 times. The force constants were fitted to the forces in 96 randomly displaced supercells, with Born charges found by perturbation theory with PBEsol+U, on the crystal as relaxed in that, with a U of 7 eV on Cu.", "By direction, the solution came to 1.48 W/(m K) in the plane of a and b, and 1.47 along c.", "The forces are those of the antiferromagnetic state that was calculated, at 0 K. Its spins then have less symmetry than the crystal, so the fit averages the force constants over their domains, and misses the harmonic forces by 0.9%. Heat that the spins carry is left out, and so is their scattering of phonons. That scattering would lower the lattice's part, above all where the spins are disordered. In our test at 300 K, MnF₂, MnO and MnTe, and NiO and Fe₂O₃ with a U, came out at 0.7 to 1.4 times their measured conductivities, but Cr₂O₃ at 3.4 times.", "The heat capacity is 3.08 MJ/(m³ K). In displacements as large as classical thermal motion's, the cubic forces are 16% of the harmonic ones. The strongest bonds set that figure, which says little of a loosely held atom. Over all the modes, most of which carry little heat, the phonons' widths are on average 13.2% of their frequencies, and would be 6.6% without four-phonon scattering. Four-phonon collisions make 32% of the scattering of those that carry the heat.", "Half of the heat is carried by phonons below 263 cm⁻¹, and nine tenths below 543, in a spectrum that reaches 627. Half is carried by free paths of over 0.80 nm, in modes that hold 14% of the heat capacity. Half is carried by phonons that are faster than 2.3 km/s, and half by those that live longer than 0.37 ps. These medians follow whichever modes still carry the heat, so more scattering can raise them.", "By frequency, in steps of 100 cm⁻¹ from zero, the shares of the heat are 22, 12, 27, 8, 13 and 16%, with 1% above 600. By branch, counted from the lowest at each wavevector, the first 6 carry 5, 7, 2, 2, 5 and 4%, and the other 24 together 75%.", "These are the 8 modes with the largest shares of the heat on this mesh of 1,215 wavevectors, each with its number of equivalent wavevectors, its frequency, speed and lifetime, and their joint share: branch 2 at q = (1/9, 0, 0), ×6, 25 cm⁻¹, 3.0 km/s, 3.5 ps, 1.3%; branch 5 at q = (0, 1/9, 1/5), ×6, 58 cm⁻¹, 5.5 km/s, 1.2 ps, 1.1%; branch 2 at q = (1/9, 0, 1/5), ×6, 30 cm⁻¹, 2.8 km/s, 3.3 ps, 0.8%; branch 1 at q = (1/9, 0, 0), ×6, 22 cm⁻¹, 2.9 km/s, 2.3 ps, 0.8%; branch 1 at q = (0, 0, 1/5), ×2, 18 cm⁻¹, 3.2 km/s, 7.1 ps, 0.6%; branch 2 at q = (0, 0, 1/5), ×2, 18 cm⁻¹, 3.2 km/s, 7.1 ps, 0.6%; branch 1 at q = (1/9, 0, 1/5), ×6, 29 cm⁻¹, 3.0 km/s, 1.7 ps, 0.5%; branch 5 at q = (1/9, 0, 1/5), ×6, 56 cm⁻¹, 4.8 km/s, 0.62 ps, 0.5%. The modes nearest Γ also stand for the longer waves that the mesh misses, so their shares, and those of the lowest frequencies, depend on the mesh. The four-phonon rates are sampled at random, so the lifetime and share of a mode that is scattered mostly that way can be far off.", "It would be 46% higher without four-phonon scattering, the same with one isotope of each element, and 1% lower by relaxation times, which treat every collision as resisting the flow. Tunnelling between modes gives 35% of it, or 0.51 W/(m K), which is left out of the shares of the heat above. In grains of 100 nm, whose walls scatter every phonon, it is 1.46 W/(m K), or 99% as much. Of the heat in those grains, tunnelling aside, half is carried below 264 cm⁻¹ and nine tenths below 543, and the lowest three branches carry 14%. Tunnelling isn't calculated again for the mean values without four-phonon scattering, with one isotope of each element and in grains, but is held at 0.51 W/(m K).", "By the fitted force constants, the lowest optical mode at Γ is 40 cm⁻¹, with 60% of its kinetic energy on O and 40% on Gd; and the lowest mode of the waves that double the cell, at q = (0, 1/2, 1), is 47 cm⁻¹, with 85% of its kinetic energy on Gd and 15% on O. Under 40 cm⁻¹ the fit can be off by tens of cm⁻¹, and can hide a weak instability.", "At 300 K its phonons are strongly damped. Heat then also shifts their frequencies, which is left out, and can change the value by a third or more.", "A separate calculation of its harmonic spectrum, by frozen waves, found no imaginary mode at its own wavevectors.", "The remaining notes are on the crystal's structure and ground state.", "Another structure of this formula, one built by analogy in space group Pnma, lies 16 meV per atom below the crystal.", "Without a U, the gap in r²SCAN of a compound with moments on an open d shell can be several times too narrow."]}, "run_times": {"this_property": ["Drawing of randomly displaced supercells: 2 s on 4 vCPUs (AMD EPYC).", "r²SCAN single point, 100 runs (spin-polarised): from 15 s (40 atoms, 9 k-points) to 54 s (50 atoms, 25 k-points) on 16 vCPUs (AMD EPYC), summing to 50 min.", "PBEsol+U single point, 9 runs (10 atoms, spin-polarised): from 8 s (4×4×4 k-mesh, light settings) to 29 s (8×8×8 k-mesh) on 4 vCPUs (AMD EPYC), summing to 2.2 min.", "PBEsol+U relaxation (10 atoms, 243 k-points, spin-polarised, 5 steps): 14 s on 16 vCPUs (AMD EPYC).", "PBEsol+U search for the lowest filling of the orbitals (10 atoms, 3×3×3 k-mesh, spin-polarised, light settings): 4 s on 4 vCPUs (AMD EPYC).", "PBEsol+U single point with band energies (10 atoms, 7×7×7 k-mesh, bands at 174 k-points, spin-polarised): 21 s on 16 vCPUs (AMD EPYC).", "PBEsol+U single point with band energies (10 atoms, 7×7×7 k-mesh, bands at 26 k-points, spin-polarised): 23 s on 4 vCPUs (AMD EPYC).", "PBEsol+U DFPT permittivity and Born charges with their ground state (10 atoms, 7×7×7 k-mesh, 8×8×8 k-mesh for the field's response in a reduced basis, 12×12×12 k-mesh for the sum of the electric susceptibility, spin-polarised): 5.6 min on 16 vCPUs (AMD EPYC).", "phono3py and FourPhonon, phonon Boltzmann transport with three-phonon scattering and randomly sampled four-phonon processes, after a fit of force constants to given forces (10 atoms, 1,215 three-phonon q-points): 2.1 min on 16 vCPUs (Intel Xeon).", "Together these used 16 vCPU-hours."]}}